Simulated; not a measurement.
{"formula": "Ce4O4Se3", "space_group": "Amm2", "property": "Bader charges", "method": {"name": "r²SCAN, with Bader's analysis of the density", "program": "our DFT code", "known_error": "In our tests on over 100 crystals, our DFT code's and VASP's mean charges of an element differed by 0.01 e in the median, and by about 0.3 e at most, in perchlorates, where our DFT code's match a calculation with all the electrons."}, "notes": ["Sites are numbered by element in the order of the structure's list, and are given only where an element's atoms differ by 0.05 e or more.", "A Bader charge is not an oxidation state: in a salt it's usually smaller, and in an alloy it also counts how the atoms share the space.", "Our own script averages the atoms' charges, and gives any maximum of the density on a bond between two like atoms of a non-metal or metalloid to those atoms.", "Electrons between the atoms, as in an electride, count as an atom's unless the density has a maximum there.", "The remaining notes are on the crystal's structure and ground state.", "A real form can lie above another if it is made at high pressure or temperature. DFT can also misrank two forms, as r²SCAN puts rutile above anatase, and hcp Co above bcc.", "r²SCAN leaves the 4f electron of trivalent Ce at the Fermi level, which can make an insulator a metal. A partly filled 4f shell has several states in r²SCAN, and a calculation can end in one that is up to 0.1 eV per atom above the lowest.", "Without a U, r²SCAN can turn an insulating oxide or halide with moments into a metal.", "r²SCAN can give a metal moments that are too large, or that the real one lacks, and can choose the wrong order."], "caution": "The crystal's structure or ground state is in some doubt; see the notes after the results.", "values": {"mean_charges_e": {"Ce": 2.03, "O": -1.34, "Se": -0.91}, "charges_of_unlike_sites_e": {"Se1": -1.15, "Se2": -0.79}, "mean_basin_volumes_Å3": {"Ce": 19.0, "O": 14.1, "Se": 30.5}}, "structure": {"cell": {"a": 8.523, "b": 4.04, "c": 12.983}, "sites": [["Ce", "2a", 0, 0, 0], ["Ce", "2b", 0.5, 0, 0.0171], ["Ce", "4c", 0.2382, 0, 0.6852], ["O", "2a", 0, 0, 0.5885], ["O", "2b", 0.5, 0, 0.6167], ["O", "4c", 0.2449, 0, 0.0881], ["Se", "2a", 0, 0, 0.3123], ["Se", "4c", 0.3506, 0, 0.3574]], "relaxed_in": "r²SCAN", "starting_structure": "a measured one from the Crystallography Open Database"}, "ground_state": {"method": "r²SCAN", "program": "our DFT code", "energy_above_hull_meV_per_atom": 58, "magnetic_order": "ferromagnetic", "kind_of_order_is_decided_in_this_method": false}, "notes_on_the_results": {"notes": ["The remaining notes are on the crystal's structure and ground state.", "The crystal lies 58 meV per atom above another structure of this formula, one built by analogy in space group Pbam.", "The magnetic order is undecided, since an order that lay near or below parallel spins in rougher runs has no final run on this structure."]}, "run_times": {"this_property": ["Our DFT code, r²SCAN single point with Bader charges, with its SCF unconverged (22 atoms, 192 k-points, spin-polarised): 14 min on 16 vCPUs (AMD EPYC).", "Our DFT code, r²SCAN single point with Bader charges (22 atoms, 192 k-points, spin-polarised): 27 min on 32 vCPUs (AMD EPYC).", "Together these used 18 vCPU-hours."]}}